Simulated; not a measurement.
{"formula": "Cu6Sn5", "space_group": "C2/c", "property": "the elastic constants, and the bulk, shear and Young's moduli", "method": {"name": "small strains, starting from the crystal as relaxed in rev-vdW-DF2", "program": "VASP 6.6.1", "run_in": "rev-vdW-DF2", "as_run": ["VASP strained the relaxed crystal, in rev-vdW-DF2."], "in_general": "The cell is strained slightly along each independent direction, its atoms are relaxed, and the elastic constants are read from the stresses, in the ground state's own method and magnetic order. The moduli are Hill's means for a dense polycrystal at 0 K. They say how a perfect crystal gives at first, and nothing of when it yields or breaks. Our DFT code, VASP or ABINIT gives the forces and stresses, and our own scripts fit the constants to them. Outside our DFT code they also relax the atoms, and they correct VASP's stress for its cutoff."}, "notes": ["VASP strained the relaxed crystal, in rev-vdW-DF2."], "values": {"bulk_modulus_in_GPa": 84, "shear_modulus_in_GPa": 36, "Young's_modulus_in_GPa": 94}, "structure": {"cell": {"a": 11.064, "b": 7.332, "c": 9.907, "beta": 98.66}, "sites": [["Cu", "4a", 0, 0, 0], ["Cu", "4e", 0, 0.1602, 0.25], ["Cu", "8f", 0.1016, 0.472, 0.2037], ["Cu", "8f", 0.1933, 0.0054, 0.8902], ["Sn", "4e", 0, 0.7992, 0.25], ["Sn", "8f", 0.108, 0.3376, 0.4716], ["Sn", "8f", 0.2135, 0.1541, 0.1427]], "relaxed_in": "rev-vdW-DF2", "starting_structure": "a measured one from the Crystallography Open Database"}, "notes_on_the_results": {"notes": ["Elastic constants in GPa (atoms relaxed under strains of about 2%, x along a and y in the plane of a and b): C₁₁ = 140, C₁₂ = 59.1, C₁₃ = 55.8, C₂₂ = 135, C₂₃ = 59.6, C₃₃ = 129, C₄₄ = 30.1, C₅₅ = 38.5, C₆₆ = 35.7, C₁₅ = −6.1, C₂₅ = 4.8, C₃₅ = −0.4, C₄₆ = −0.8.", "A polycrystal, by Hill's mean: bulk modulus 83.7 GPa, shear modulus 35.9 GPa, Young's modulus 94.2 GPa, Poisson's ratio 0.31."]}, "run_times": {"this_calculation": ["The learned potential PET-OMat, finite-difference Hessian to precondition DFT's relaxation, 8 runs (22 atoms): 13 to 15 s each on 4 vCPUs (AMD EPYC), summing to 1.9 min.", "VASP, rev-vdW-DF2 relaxation in a fixed cell for the elastic constants, 8 runs (22 atoms, 384 k-points): from 51 min (3 steps) to 2.8 h (5 steps) on 32 vCPUs, summing to 13 h.", "Together these used 408 vCPU-hours."]}}